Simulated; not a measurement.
{"formula": "TiNb5", "space_group": "Cmmm", "property": "relaxed structure and formation energy", "method": {"name": "r²SCAN", "program": "dft", "known_error": "On alloys and other crystals with few anions or none in our tests, it missed measured formation enthalpies by 0.05 eV per atom and volumes by 1.5% on average. Its competing phases and elements may have used any of our builds. Put on one zero, their energies agreed within 0.13 meV per atom in nine of ten, but about one magnetic run in fifty ended in another state."}, "notes": ["A learned potential took the relaxation's first steps, and DFT finished it. No distortion of lower symmetry was looked for, except any that an order of spins or orbitals brings, so the crystal may be unstable against one.", "The hull is built from a list of measured and predicted phases of these elements, in the same method. Most of those were relaxed by a learned potential and then loosely by DFT, which in a few left the potential's cell as it was.", "In our tests the cohesive energies of 22 transition metals missed by 0.4 eV per atom on average, and a compound carries its elements' errors in proportion.", "The states at the Fermi level are averaged over about 0.1 eV.", "A label such as Nb1 counts that element's sites, in the structure's order.", "The formation energy is relative to ω-Ti (lower in r²SCAN than its usual form) and bcc Nb."], "values": {"formation_energy_eV_per_atom": 0.026, "energy_above_hull_meV_per_atom": 26, "cohesive_energy_eV_per_atom": 6.11, "band_gap_eV": 0.0, "states_at_fermi_level_per_eV_per_atom": 1.63, "unenhanced_sommerfeld_coefficient_mJ_per_K2_per_mol_of_atoms": 3.85, "density_g_per_cm3": 7.94, "volume_Å3_per_atom": 17.86, "magnetic_order": "none", "dimensions_of_bonding": 3, "is_polar": false, "nearest_neighbours_Å": {"Nb–Nb": 2.78, "Ti–Nb": 2.86}, "neighbours": {"Ti": "14 Nb (8 at 2.86 to 2.87 and 6 at 3.22 to 3.30 Å)", "Nb1": "10 Nb (4 at 2.84, 4 at 2.89 and 2 at 3.28 Å) and 4 Ti at 3.30 Å", "Nb2": "11 Nb (6 at 2.78 to 2.89 and 5 at 3.30 to 3.38 Å) and 3 Ti (2 at 2.87 and 1 at 3.22 Å)", "Nb3": "12 Nb (6 at 2.83 to 2.85 and 6 at 3.27 to 3.30 Å) and 2 Ti at 2.86 Å"}, "lowest_mixture_of_other_formulas": [{"formula": "Nb", "share_of_atoms": 0.833}, {"formula": "Ti", "share_of_atoms": 0.167}], "energy_above_that_mixture_meV_per_atom": 26}, "structure": {"cell": {"a": 4.651, "b": 9.823, "c": 4.691}, "sites": [["Ti", "2a", 0, 0, 0], ["Nb", "2c", 0.5, 0, 0.5], ["Nb", "4i", 0, 0.3279, 0], ["Nb", "4j", 0, 0.1665, 0.5]], "relaxed_in": "r²SCAN", "before_relaxation": {"source": "a calculated one from the Alexandria database", "space_group": "Cmmm", "cell": {"a": 4.686, "b": 9.856, "c": 4.677}, "sites": [["Ti", "2a", 0, 0, 0], ["Nb", "2c", 0.5, 0, 0.5], ["Nb", "4i", 0, 0.3288, 0], ["Nb", "4j", 0, 0.1663, 0.5]]}}, "notes_on_the_results": {"notes": ["Another structure of this formula, one from Alexandria in space group Cmmm too but with its atoms arranged differently, lies 5 meV per atom below the crystal. That structure has a formation energy of 0.021 eV per atom and 17.9 Å³ per atom, and is listed with 6 atoms in its primitive cell. On its own mesh of k-points, that structure's gap is zero in r²SCAN.", "No lower state came from starting with parallel or opposed spins. The first, coarse run had moments, which died in the relaxation."]}, "run_times": {"relaxation_and_ground_state": ["The learned potential PET-MAD, first guess at the structure, which DFT may not use (6 atoms): 14 s on 4 vCPUs (AMD EPYC).", "r²SCAN single point, 18 runs: from 5 s (6 atoms, 384 k-points, light settings) to 35 s (12 atoms, 160 k-points, spin-polarised, light settings) on 4 vCPUs, summing to 5.4 min.", "r²SCAN single point, 2 runs (12 atoms, 192 k-points, spin-polarised, light settings): 7 to 9 s each on 16 vCPUs (AMD EPYC).", "r²SCAN relaxation, 3 runs (6 atoms): from 9 s (864 k-points, 5 steps) to 17 s (360 k-points, spin-polarised, 7 steps) on 16 vCPUs (AMD EPYC), summing to 39 s.", "r²SCAN single point with band energies (6 atoms, 400 k-points, bands at 342 k-points): 7 s on 16 vCPUs (Intel Xeon).", "Together these used 39 vCPU-minutes."]}}